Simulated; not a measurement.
{"formula": "KSbO3", "space_group": "R-3", "property": "dielectric response", "method": {"name": "r²SCAN perturbation theory, at 0 K", "program": "dft", "known_error": "In our tests against measurements, in r²SCAN, electronic permittivities of main-group and closed-shell compounds were typically 4% too high (65 crystals), and static ones under 20 were 4% off (85, mostly measured at room temperature)."}, "notes": ["The indices and the reflectance, at normal incidence, hold well below the gap and above the vibrations, and the polarisability is by Clausius and Mossotti's relation. A single permittivity is a mean over directions, and the single index and the reflectance follow from the mean electronic permittivity. The principal indices are listed lowest first, and the birefringence is their spread.", "Tensors have x along a and y in the plane of a and b, and a Born tensor is that of the atom at its site's listed position, with a row for each direction of the field.", "The listed frequencies are harmonic, at Γ and transverse, with each degenerate set given once. Stability away from Γ wasn't calculated.", "The values leave out spin–orbit coupling.", "The remaining notes are on the crystal's structure and ground state.", "A real form can lie above another if it is made at high pressure or temperature. DFT can also misrank two forms, as r²SCAN puts rutile above anatase, and hcp Co above bcc.", "The gap in r²SCAN is typically 20 to 30% too narrow, by our tests."], "caution": "The crystal's structure or ground state is in some doubt; see the notes after the results.", "values": {"static_permittivity": 7.09, "electronic_permittivity": 3.02, "ionic_permittivity": 4.06, "refractive_index": 1.74, "principal_refractive_indices": [1.626, 1.792, 1.792], "birefringence": 0.166, "reflectance_below_the_gap": 0.073, "electronic_polarisability_Å3_per_formula_unit": 7.4, "static_permittivity_tensor": [[7.88, 0, 0], [0, 7.88, 0], [0, 0, 5.5]], "electronic_permittivity_tensor": [[3.21, 0, 0], [0, 3.21, 0], [0, 0, 2.64]], "born_charges_e": [{"site": "K", "mean": 1.24, "tensor": [[1.11, 0.02, 0], [-0.02, 1.11, 0], [0, 0, 1.49]]}, {"site": "Sb", "mean": 4.15, "tensor": [[4.9, -0.01, 0], [0.01, 4.9, 0], [0, 0, 2.67]]}, {"site": "O", "mean": -1.8, "tensor": [[-2.28, -0.51, 0.12], [-0.51, -1.72, -0.15], [0.17, -0.18, -1.39]]}], "infrared_active_frequencies_cm-1": [132, 157, 273, 305, 494, 538, 582, 653], "permittivity_that_each_adds": [0.61, 0.69, 0.01, 1.28, 0.83, 0.4, 0.25, 0.0], "other_optical_frequencies_cm-1": [142, 160, 170, 209, 256, 307, 475, 597, 653, 656], "highest_polar_longitudinal_frequency_cm-1": 671}, "structure": {"cell": {"a": 5.397, "c": 18.313}, "sites": [["K", "6c", 0, 0, 0.1416], ["Sb", "6c", 0, 0, 0.336], ["O", "18f", 0.0049, 0.4, 0.9379]], "relaxed_in": "r²SCAN", "starting_structure": "a calculated one from the Materials Project"}, "ground_state": {"method": "r²SCAN", "program": "dft", "energy_above_hull_meV_per_atom": 6, "magnetic_order": "none"}, "notes_on_the_results": {"notes": ["Of the 4.06 that the ions add to the mean permittivity, 1.28 comes from the vibration at 305 cm⁻¹ (kinetic energy 87% O and 13% Sb), 0.83 from that at 494 cm⁻¹ (90% O and 10% Sb) and 0.69 from that at 157 cm⁻¹ (67% K and 26% O). The lowest vibration that adds 0.1 or more is at 132 cm⁻¹ (81% K and 15% Sb), and adds 0.61. The polar vibrations' mean frequency, weighted by what each adds and taken over inverse squares, is 222 cm⁻¹.", "The lowest optical vibration's kinetic energy is 81% K and 15% Sb, and the highest one's 100% O.", "The structure's symmetry forbids piezoelectricity.", "The remaining notes are on the crystal's structure and ground state.", "The crystal lies 6 meV per atom above another structure of this formula, a measured one (COD 1011292) in space group Pn-3."]}, "run_times": {"this_property": ["r²SCAN DFPT Γ-point phonons, permittivity and Born charges with their ground state (10 atoms, 81 k-points, further k-points of its own for the field's response): 17 s on 16 vCPUs (AMD EPYC)."]}}